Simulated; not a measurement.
{"formula": "Ta2MoGa", "space_group": "P4/mmm", "property": "orbital make-up of the electronic states", "method": {"name": "r²SCAN, with Löwdin's projections of the states", "program": "our DFT code", "known_error": "In our tests on 61 crystals, our DFT code and VASP agreed within 0.05 eV on a centre and 1 point on a share nine times in ten, but another choice of orbitals often changes a share by 10 to 60% of itself, and typically moves a centre by 0.1 eV, or by 0.3 for an early metal's d and 0.7 for a metal's p."}, "notes": ["Our DFT code projects the states on free atoms' orbitals, made orthogonal by Löwdin's method, and our own script averages over energy, so counts and shares are approximate.", "A shell's centre is the mean energy of the middle 80% of its filled states, over all its element's atoms, and its marks are the means around their 10% and 90% points. Its count includes its share of the bonds, so a formally empty shell has one too.", "Energies are from the Fermi level, and states are counted down to −17 eV. A shell may have gaps between its marks, so its centre is a mean and needn't be a level. Weight in a distant band can pull a mark far out, and the centre too.", "Densities of states are of both spins, and are converged to about 5%, except beside narrow peaks and in dips. Those at the Fermi level are averaged over about 0.1 eV, so beside a steep edge they take in its tail.", "The rest of the states lies in shells that aren't named, such as most elements' outer s, or in no orbital, as between the atoms. Most metals' empty p shells aren't projected on, so their neighbours' counts and shares take in part of that weight.", "These states are calculated without spin–orbit coupling, which would split Ta 5d."], "values": {"filled_shells": {"Ta 5d": {"electrons_per_atom": 3.9, "centre_eV": -2.58, "lower_mark_eV": -5.2, "upper_mark_eV": -0.6}, "Mo 4d": {"electrons_per_atom": 5.3, "centre_eV": -2.6, "lower_mark_eV": -4.4, "upper_mark_eV": -1.1}, "Ga 4s": {"electrons_per_atom": 1.1, "centre_eV": -7.58, "lower_mark_eV": -9.5, "upper_mark_eV": -3.9}, "Ga 4p": {"electrons_per_atom": 2.4, "centre_eV": -3.39, "lower_mark_eV": -6.8, "upper_mark_eV": -1.1}}, "states_at_the_fermi_level_per_eV_per_atom": 0.62, "mean_states_per_eV_per_atom_in_ranges_from_the_fermi_level": {"−1.5 to 0 eV": 0.59, "−0.3 to 0 eV": 0.57, "0 to 0.3 eV": 0.54, "0 to 1.5 eV": 0.67}, "shares_at_the_fermi_level_percent": {"Ta 5d": 67, "Mo 4d": 15, "Ga 4p": 6, "Ga 4s": 1, "the rest": 12}, "states_at_the_fermi_level_per_eV_per_atom_of_its_element": {"Ta 5d": 0.83, "Mo 4d": 0.36, "Ga 4s": 0.02, "Ga 4p": 0.14}}, "structure": {"cell": {"a": 3.34, "c": 5.923}, "sites": [["Ta", "2g", 0, 0, 0.2488], ["Mo", "1c", 0.5, 0.5, 0], ["Ga", "1d", 0.5, 0.5, 0.5]], "relaxed_in": "r²SCAN", "starting_structure": "a calculated one from the Alexandria database"}, "ground_state": {"method": "r²SCAN", "program": "our DFT code", "energy_above_hull_meV_per_atom": 92, "magnetic_order": "none"}, "notes_on_the_results": {"notes": ["Within 1.5 eV of the Fermi level the density of states, per eV and atom and averaged over about 0.1 eV, is highest (1.13) at the lower end of that range. Within 1.5 eV of the Fermi level it is lowest (0.37) at −0.50 eV."]}, "run_times": {"this_property": ["Our DFT code, r²SCAN single point with density of states (4 atoms, 726 k-points, 4,400-point k-mesh for the density of states): 27 s on 4 vCPUs (Intel Xeon)."]}}